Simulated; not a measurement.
{"material": "amorphous Sc₀.₆Tb₀.₄O₁.₅ on Si", "family": "amorphous insulators on silicon, germanium and other cubic channels", "design": {"channel": "Si", "host": "Sc", "guest": "Tb", "share": 0.4, "nitrogen": 0}, "what": "one periodic stack of amorphous Sc₀.₆Tb₀.₄O₁.₅ and Si(001), with two interfaces", "formula": "Sc28Tb18O85Si88", "method": "A stack is periodic, with two abrupt interfaces on Si(001), and has no native oxide, interlayer, hydrogen or fixed charge. The insulator has just enough extra anions to take the electrons of the faces' cut bonds. The insulator was melted and quenched between the faces by the learned potential PET-MAD, with every mass set to 25 u, under restraints that keep the channel whole, its back bonds free of anions, the anions apart and the film unpolarised. Then r²SCAN relaxed it for up to about eight steps at one k-point, with the channel's inner planes held, and lined up the two sides by the potentials at their atoms. The insulator's edges are medians over 6 cells of the glass alone, which PET-MAD quenched and r²SCAN relaxed. They are from PBE0 with 1/ε∞ of exact exchange, in one snapshot of PET-MAD's zero-point and 300 K vibrations. The channel's edges are HSE06's at r²SCAN's lattice, with the valence edge raised as spin–orbit coupling raises r²SCAN's. The code is our DFT code, but for the channel's lattice and spin–orbit shift and the glass's ε∞, which are VASP's.", "check_against_measurements": {"summary": "This method failed its check, against internal photoemission from one group on 12 channels and photoemission from seven groups on silicon. Between channels, a change in the insulator's conduction edge over the channel's valence edge was 0.68 eV off (root mean square), where 0.5 was allowed and predicting no change gives 0.70. A change of insulator was 0.69 eV off for electrons, against 0.64, and 0.87 for holes, against 0.92. Without silica, both were about twice as far off as predicting no change. Against internal photoemission, the conduction edges of insulators other than silica lay 0.5 eV too low on silicon, on average, and 0.5 eV too high on germanium. Barriers for holes were 0.7 eV too high on average, and Al₂O₃'s and HfO₂'s on silicon 0.9 to 2.3 eV too high. Nine of the alloy channels weren't compared, SiGe among them. The channel's gap, which the barrier for electrons subtracts, is unchecked, as are the density, the permittivity and the bonds.", "properties": {}}, "known_limit": "Where our DFT code holds a lanthanide's 4f shell in the core, it uses pslibrary's PAW files with an added f projector. That projector was set by agreement with VASP, so a repeat in VASP isn't wholly independent.", "caveats": ["The potential feels no long-range field, and it sets where the ions near the interface end up, and so the interface's dipole. Melting eight pairs again in r²SCAN moved their mean barriers by up to 0.7 eV, and the standard errors leave that out.", "A stack has a gap if r²SCAN gives it over 0.3 eV at its one k-point. The others are averaged in, and the mean is unsound if they are the majority.", "The learned potential treated Tb as Y. DFT has Tb with its 4f shell in the core, so the edges leave out any 4f levels.", "By our own rule, a cell is partly crystallised if its cations' strongest Bragg peak is over half a perfect crystal's. Glassy ones have 0.15 to 0.4 of it, and some lie between.", "The hybrid's gaps of these glasses can miss those of real films by about 2 eV either way. Silica's is 9.9 eV against a measured 8.9 (Afanas'ev and Stesmans, 2000)."], "against_photoemission": "This very pair wasn't compared. In the check's Sc₂O₃ on Si, the insulator's conduction edge over the channel's valence edge is 0.33 eV below one group's measured value, and the barrier for holes is 0.51 eV above what follows from that group's gap of the insulator. This design may miss by another amount.", "this_stack": {"electron_barrier_ev": 2.71, "hole_barrier_ev": 1.782, "r2scan_gap_at_one_k_point_ev": 0.011}, "mean_of_all_stacks": {"electron_barrier_ev": 1.682, "hole_barrier_ev": 2.811, "percent_with_a_gap": 90.0}, "partly_crystallised": false, "strongest_bragg_peak_of_the_cations": 0.261, "mean_atom_of_the_channel_faces": {"bonds_to_insulator_anions": 1.812, "bonds_to_insulator_cations": 0.0, "bonds_along_the_face": 0.125, "share_with_under_four_bonds": 0.062}, "largest_force_left_ev_angstrom": 0.119, "quench_ps": 13.8, "structure_from_learned_potential": {"lattice_angstrom": [[10.88, 0.0, 0.0], [0.0, 10.88, 0.0], [0.0, 0.0, 31.478]], "sites_fractional": [["Si", 0.9931, 0.9822, 0.4336], ["Si", 0.2691, 0.2584, 0.4374], ["Si", 0.9879, 0.4837, 0.4317], ["Si", 0.2701, 0.7785, 0.4345], ["Si", 0.4839, 0.9827, 0.4379], ["Si", 0.7657, 0.2774, 0.4298], ["Si", 0.4793, 0.4723, 0.4385], ["Si", 0.7882, 0.766, 0.4338], ["Si", 0.1334, 0.371, 0.3915], ["Si", 0.3804, 0.1245, 0.3911], ["Si", 0.1336, 0.8814, 0.3876], ["Si", 0.3782, 0.6256, 0.3944], ["Si", 0.6201, 0.3803, 0.3882], ["Si", 0.8765, 0.1241, 0.392], ["Si", 0.6312, 0.8742, 0.3944], ["Si", 0.8848, 0.6269, 0.387], ["Si", 0.0023, 0.2496, 0.3475], ["Si", 0.255, 0.0064, 0.3454], ["Si", 0.007, 0.7544, 0.345], ["Si", 0.2522, 0.5041, 0.348], ["Si", 0.5008, 0.2494, 0.346], ["Si", 0.7488, 0.0009, 0.3478], ["Si", 0.504, 0.749, 0.3489], ["Si", 0.7505, 0.5039, 0.3457], ["Si", 0.125, 0.125, 0.3024], ["Si", 0.375, 0.375, 0.3024], ["Si", 0.125, 0.625, 0.3024], ["Si", 0.375, 0.875, 0.3024], ["Si", 0.625, 0.125, 0.3024], ["Si", 0.875, 0.375, 0.3024], ["Si", 0.625, 0.625, 0.3024], ["Si", 0.875, 0.875, 0.3024], ["Si", 0.0, 0.0, 0.2592], ["Si", 0.25, 0.25, 0.2592], ["Si", 0.0, 0.5, 0.2592], ["Si", 0.25, 0.75, 0.2592], ["Si", 0.5, 0.0, 0.2592], ["Si", 0.75, 0.25, 0.2592], ["Si", 0.5, 0.5, 0.2592], ["Si", 0.75, 0.75, 0.2592], ["Si", 0.125, 0.375, 0.216], ["Si", 0.375, 0.125, 0.216], ["Si", 0.125, 0.875, 0.216], ["Si", 0.375, 0.625, 0.216], ["Si", 0.625, 0.375, 0.216], ["Si", 0.875, 0.125, 0.216], ["Si", 0.625, 0.875, 0.216], ["Si", 0.875, 0.625, 0.216], ["Si", 0.0, 0.25, 0.1728], ["Si", 0.25, 0.0, 0.1728], ["Si", 0.0, 0.75, 0.1728], ["Si", 0.25, 0.5, 0.1728], ["Si", 0.5, 0.25, 0.1728], ["Si", 0.75, 0.0, 0.1728], ["Si", 0.5, 0.75, 0.1728], ["Si", 0.75, 0.5, 0.1728], ["Si", 0.125, 0.125, 0.1296], ["Si", 0.375, 0.375, 0.1296], ["Si", 0.125, 0.625, 0.1296], ["Si", 0.375, 0.875, 0.1296], ["Si", 0.625, 0.125, 0.1296], ["Si", 0.875, 0.375, 0.1296], ["Si", 0.625, 0.625, 0.1296], ["Si", 0.875, 0.875, 0.1296], ["Si", 0.0047, 0.9944, 0.0855], ["Si", 0.2518, 0.2491, 0.0851], ["Si", 0.0054, 0.4931, 0.0852], ["Si", 0.2521, 0.7507, 0.0834], ["Si", 0.4981, 0.002, 0.0849], ["Si", 0.7549, 0.246, 0.0842], ["Si", 0.4997, 0.5026, 0.0867], ["Si", 0.7534, 0.7476, 0.0881], ["Si", 0.1302, 0.3705, 0.039], ["Si", 0.3734, 0.1253, 0.0393], ["Si", 0.1299, 0.8771, 0.0378], ["Si", 0.3828, 0.628, 0.0402], ["Si", 0.6243, 0.3767, 0.0443], ["Si", 0.8861, 0.1184, 0.0405], ["Si", 0.6301, 0.8738, 0.046], ["Si", 0.8789, 0.6221, 0.0455], ["Si", 0.0498, 0.1994, 0.9971], ["Si", 0.2178, 0.0384, 0.9932], ["Si", 0.9829, 0.7581, 0.9983], ["Si", 0.2755, 0.4855, 0.9965], ["Si", 0.4826, 0.2772, 0.9992], ["Si", 0.7742, 0.9677, 0.0006], ["Si", 0.5331, 0.739, 0.9979], ["Si", 0.7343, 0.5176, 0.0018], ["O", 0.2934, 0.6048, 0.8418], ["O", 0.0039, 0.2207, 0.9495], ["O", 0.5643, 0.038, 0.6689], ["Tb", 0.3993, 0.9658, 0.543], ["Tb", 0.6304, 0.1608, 0.7269], ["Sc", 0.6869, 0.7806, 0.5462], ["Sc", 0.4334, 0.9451, 0.786], ["O", 0.3748, 0.8814, 0.4514], ["O", 0.434, 0.2394, 0.731], ["O", 0.9889, 0.2751, 0.6624], ["Tb", 0.8147, 0.6585, 0.923], ["Sc", 0.6884, 0.1659, 0.9243], ["O", 0.7474, 0.3303, 0.7252], ["Sc", 0.8823, 0.9925, 0.5755], ["O", 0.5849, 0.2911, 0.5625], ["O", 0.6081, 0.0032, 0.7745], ["O", 0.9233, 0.6094, 0.8708], ["Sc", 0.1476, 0.1358, 0.524], ["Sc", 0.8396, 0.431, 0.6818], ["O", 0.0764, 0.3, 0.53], ["O", 0.1661, 0.7354, 0.7373], ["O", 0.8106, 0.5029, 0.805], ["O", 0.495, 0.5019, 0.5987], ["O", 0.9835, 0.2739, 0.8138], ["O", 0.6304, 0.6734, 0.8768], ["Tb", 0.6454, 0.472, 0.7658], ["O", 0.7975, 0.1494, 0.5585], ["O", 0.2436, 0.3058, 0.8005], ["O", 0.852, 0.0276, 0.8115], ["O", 0.3762, 0.3768, 0.9868], ["O", 0.9018, 0.8632, 0.445], ["O", 0.7143, 0.0099, 0.9562], ["Sc", 0.9562, 0.5838, 0.6048], ["O", 0.8658, 0.3907, 0.4378], ["Sc", 0.9734, 0.4621, 0.8292], ["Sc", 0.1252, 0.4798, 0.5361], ["O", 0.254, 0.0047, 0.945], ["O", 0.1428, 0.7973, 0.8696], ["Tb", 0.7974, 0.9174, 0.7534], ["Tb", 0.3853, 0.3286, 0.5853], ["O", 0.8277, 0.1085, 0.7255], ["O", 0.0526, 0.6445, 0.5558], ["Sc", 0.4145, 0.3851, 0.69], ["Sc", 0.1548, 0.9566, 0.6069], ["O", 0.8677, 0.8541, 0.9869], ["Sc", 0.973, 0.0976, 0.6812], ["O", 0.1572, 0.9308, 0.8006], ["O", 0.7471, 0.6983, 0.4769], ["O", 0.4398, 0.8579, 0.8534], ["Sc", 0.9955, 0.2396, 0.8866], ["Tb", 0.98, 0.6251, 0.7385], ["Sc", 0.7162, 0.1327, 0.8305], ["O", 0.665, 0.5978, 0.5486], ["O", 0.3171, 0.1606, 0.5469], ["O", 0.192, 0.7299, 0.4736], ["O", 0.6427, 0.6353, 0.9872], ["Tb", 0.2627, 0.9647, 0.8761], ["O", 0.8967, 0.7737, 0.792], ["O", 0.5295, 0.0388, 0.483], ["O", 0.3802, 0.7539, 0.7802], ["Tb", 0.3589, 0.1019, 0.6726], ["Tb", 0.0511, 0.8048, 0.5167], ["O", 0.2733, 0.3209, 0.6515], ["O", 0.0653, 0.4101, 0.8819], ["Sc", 0.4272, 0.2576, 0.7957], ["O", 0.555, 0.2379, 0.9576], ["O", 0.6186, 0.6653, 0.7923], ["O", 0.3473, 0.0894, 0.8184], ["Tb", 0.6577, 0.1618, 0.6196], ["O", 0.7688, 0.3278, 0.6304], ["Sc", 0.6546, 0.6551, 0.6793], ["O", 0.5423, 0.5154, 0.4823], ["Tb", 0.7703, 0.5013, 0.499], ["Tb", 0.9463, 0.2819, 0.5875], ["Sc", 0.1994, 0.7405, 0.8062], ["O", 0.7961, 0.4795, 0.9579], ["O", 0.0051, 0.5723, 0.6678], ["O", 0.0036, 0.5294, 0.48], ["O", 0.5774, 0.028, 0.5714], ["O", 0.2724, 0.4925, 0.7187], ["O", 0.0532, 0.0221, 0.4782], ["Sc", 0.6404, 0.1577, 0.5244], ["Tb", 0.6036, 0.8754, 0.898], ["O", 0.6193, 0.2526, 0.7946], ["Tb", 0.3649, 0.6811, 0.7152], ["O", 0.5054, 0.8113, 0.9551], ["O", 0.4988, 0.2644, 0.6473], ["O", 0.0698, 0.1346, 0.7447], ["O", 0.77, 0.5724, 0.6355], ["Sc", 0.2658, 0.4778, 0.7889], ["O", 0.3765, 0.3651, 0.447], ["O", 0.3493, 0.9718, 0.7282], ["O", 0.0063, 0.6935, 0.9528], ["O", 0.4495, 0.4486, 0.7955], ["O", 0.9976, 0.8551, 0.6098], ["O", 0.0451, 0.0914, 0.5788], ["O", 0.0737, 0.4409, 0.6025], ["O", 0.2317, 0.5503, 0.9543], ["O", 0.8098, 0.2196, 0.8808], ["Sc", 0.9237, 0.2594, 0.7539], ["O", 0.3071, 0.4832, 0.5426], ["O", 0.0935, 0.5723, 0.7975], ["O", 0.7112, 0.2658, 0.4772], ["O", 0.0928, 0.0865, 0.8648], ["O", 0.9923, 0.4168, 0.7297], ["O", 0.5258, 0.5313, 0.7066], ["O", 0.3563, 0.9618, 0.6166], ["Sc", 0.4757, 0.6709, 0.8332], ["O", 0.7807, 0.5738, 0.7195], ["Tb", 0.965, 0.9014, 0.847], ["Sc", 0.1174, 0.4111, 0.6712], ["Sc", 0.8519, 0.8577, 0.6535], ["Tb", 0.1483, 0.935, 0.7305], ["O", 0.7282, 0.8135, 0.6974], ["Sc", 0.7704, 0.6718, 0.8281], ["Tb", 0.1311, 0.6012, 0.8987], ["O", 0.1549, 0.0385, 0.6659], ["O", 0.8514, 0.4518, 0.5595], ["O", 0.9585, 0.9045, 0.7049], ["O", 0.7102, 0.8292, 0.6079], ["O", 0.6109, 0.0724, 0.878], ["O", 0.805, 0.8357, 0.8827], ["O", 0.8398, 0.0412, 0.6382], ["Sc", 0.6774, 0.4565, 0.5947], ["Sc", 0.5361, 0.8913, 0.6303], ["O", 0.4882, 0.7516, 0.6665], ["Sc", 0.1451, 0.1486, 0.8042], ["Sc", 0.468, 0.5909, 0.5441], ["O", 0.8529, 0.8646, 0.5331], ["O", 0.1967, 0.9234, 0.5445], ["O", 0.4937, 0.7785, 0.549]]}, "structure_after_r2scan": {"lattice_angstrom": [[10.88, 0.0, 0.0], [0.0, 10.88, 0.0], [0.0, 0.0, 31.478]], "sites_fractional": [["Si", 0.9884, 0.9831, 0.4331], ["Si", 0.284, 0.2793, 0.4181], ["Si", 0.9789, 0.4884, 0.4337], ["Si", 0.2626, 0.7799, 0.4346], ["Si", 0.4816, 0.9786, 0.4388], ["Si", 0.7609, 0.2787, 0.4312], ["Si", 0.4792, 0.48, 0.4365], ["Si", 0.7857, 0.7654, 0.4343], ["Si", 0.1188, 0.3798, 0.3894], ["Si", 0.384, 0.1148, 0.3888], ["Si", 0.1283, 0.8819, 0.3872], ["Si", 0.3743, 0.6296, 0.3938], ["Si", 0.6201, 0.3822, 0.3879], ["Si", 0.8705, 0.1246, 0.3925], ["Si", 0.6291, 0.8738, 0.3949], ["Si", 0.8818, 0.6285, 0.387], ["Si", 0.9974, 0.2465, 0.3471], ["Si", 0.2512, 0.0029, 0.3445], ["Si", 0.0054, 0.7532, 0.345], ["Si", 0.253, 0.5054, 0.3473], ["Si", 0.5018, 0.2514, 0.3456], ["Si", 0.7469, 0.9999, 0.348], ["Si", 0.5031, 0.7497, 0.3488], ["Si", 0.7506, 0.5039, 0.3456], ["Si", 0.125, 0.125, 0.3024], ["Si", 0.375, 0.375, 0.3024], ["Si", 0.125, 0.625, 0.3024], ["Si", 0.375, 0.875, 0.3024], ["Si", 0.625, 0.125, 0.3024], ["Si", 0.875, 0.375, 0.3024], ["Si", 0.625, 0.625, 0.3024], ["Si", 0.875, 0.875, 0.3024], ["Si", 0.0, 0.0, 0.2592], ["Si", 0.25, 0.25, 0.2592], ["Si", 0.0, 0.5, 0.2592], ["Si", 0.25, 0.75, 0.2592], ["Si", 0.5, 0.0, 0.2592], ["Si", 0.75, 0.25, 0.2592], ["Si", 0.5, 0.5, 0.2592], ["Si", 0.75, 0.75, 0.2592], ["Si", 0.125, 0.375, 0.216], ["Si", 0.375, 0.125, 0.216], ["Si", 0.125, 0.875, 0.216], ["Si", 0.375, 0.625, 0.216], ["Si", 0.625, 0.375, 0.216], ["Si", 0.875, 0.125, 0.216], ["Si", 0.625, 0.875, 0.216], ["Si", 0.875, 0.625, 0.216], ["Si", 0.0, 0.25, 0.1728], ["Si", 0.25, 0.0, 0.1728], ["Si", 0.0, 0.75, 0.1728], ["Si", 0.25, 0.5, 0.1728], ["Si", 0.5, 0.25, 0.1728], ["Si", 0.75, 0.0, 0.1728], ["Si", 0.5, 0.75, 0.1728], ["Si", 0.75, 0.5, 0.1728], ["Si", 0.125, 0.125, 0.1296], ["Si", 0.375, 0.375, 0.1296], ["Si", 0.125, 0.625, 0.1296], ["Si", 0.375, 0.875, 0.1296], ["Si", 0.625, 0.125, 0.1296], ["Si", 0.875, 0.375, 0.1296], ["Si", 0.625, 0.625, 0.1296], ["Si", 0.875, 0.875, 0.1296], ["Si", 0.0017, 0.9945, 0.0856], ["Si", 0.2505, 0.2505, 0.0853], ["Si", 0.0043, 0.4932, 0.0853], ["Si", 0.2489, 0.752, 0.0839], ["Si", 0.4958, 0.0031, 0.0852], ["Si", 0.7538, 0.2455, 0.085], ["Si", 0.4983, 0.5028, 0.087], ["Si", 0.7515, 0.7471, 0.0882], ["Si", 0.125, 0.3679, 0.0392], ["Si", 0.369, 0.1242, 0.0396], ["Si", 0.1252, 0.8757, 0.0378], ["Si", 0.377, 0.6267, 0.0418], ["Si", 0.6215, 0.3737, 0.0458], ["Si", 0.8794, 0.117, 0.0409], ["Si", 0.6247, 0.8722, 0.0469], ["Si", 0.8751, 0.6199, 0.0459], ["Si", 0.042, 0.1961, 0.9979], ["Si", 0.2104, 0.0386, 0.9943], ["Si", 0.9764, 0.7565, 0.999], ["Si", 0.2695, 0.4837, 0.9976], ["Si", 0.4777, 0.2771, 0.0004], ["Si", 0.7675, 0.9653, 0.0013], ["Si", 0.5266, 0.7343, 0.9997], ["Si", 0.7282, 0.514, 0.003], ["O", 0.2756, 0.6018, 0.8434], ["O", 0.9928, 0.2119, 0.9504], ["O", 0.5423, 0.0374, 0.6696], ["Tb", 0.38, 0.9662, 0.5446], ["Tb", 0.6104, 0.1565, 0.7285], ["Sc", 0.6715, 0.7801, 0.5453], ["Sc", 0.4128, 0.9399, 0.7869], ["O", 0.369, 0.8814, 0.4502], ["O", 0.4137, 0.2371, 0.7323], ["O", 0.9696, 0.272, 0.6638], ["Tb", 0.8032, 0.657, 0.9248], ["Sc", 0.6765, 0.1593, 0.9249], ["O", 0.7302, 0.3259, 0.7265], ["Sc", 0.8575, 0.9861, 0.5774], ["O", 0.5711, 0.2995, 0.5627], ["O", 0.5874, 1.0, 0.7758], ["O", 0.9081, 0.6045, 0.8721], ["Sc", 0.1248, 0.1272, 0.5288], ["Sc", 0.8229, 0.4277, 0.6837], ["O", 0.0586, 0.296, 0.5312], ["O", 0.1462, 0.7295, 0.7389], ["O", 0.7954, 0.5007, 0.8058], ["O", 0.4776, 0.5051, 0.6], ["O", 0.9673, 0.2692, 0.8154], ["O", 0.612, 0.6667, 0.8772], ["Tb", 0.6277, 0.4673, 0.7676], ["O", 0.7787, 0.147, 0.5599], ["O", 0.2256, 0.3024, 0.801], ["O", 0.8326, 0.0236, 0.8117], ["O", 0.3735, 0.3787, 0.9884], ["O", 0.8997, 0.8629, 0.4457], ["O", 0.7047, 0.0044, 0.957], ["Sc", 0.9411, 0.583, 0.6067], ["O", 0.8629, 0.3901, 0.4384], ["Sc", 0.9565, 0.4577, 0.831], ["Sc", 0.1104, 0.4748, 0.5391], ["O", 0.2437, 0.0059, 0.9459], ["O", 0.1267, 0.7945, 0.8701], ["Tb", 0.7746, 0.9098, 0.7541], ["Tb", 0.3692, 0.3276, 0.5863], ["O", 0.8082, 0.1028, 0.7269], ["O", 0.0407, 0.642, 0.5578], ["Sc", 0.3946, 0.3811, 0.6914], ["Sc", 0.1322, 0.9476, 0.6091], ["O", 0.8627, 0.8536, 0.988], ["Sc", 0.952, 0.0936, 0.6829], ["O", 0.1449, 0.9281, 0.8019], ["O", 0.7422, 0.6933, 0.4762], ["O", 0.4223, 0.8529, 0.853], ["Sc", 0.9805, 0.2347, 0.8871], ["Tb", 0.9613, 0.62, 0.7409], ["Sc", 0.6965, 0.127, 0.8313], ["O", 0.6481, 0.5979, 0.5489], ["O", 0.2982, 0.1607, 0.5449], ["O", 0.1837, 0.7332, 0.4734], ["O", 0.6358, 0.6314, 0.9893], ["Tb", 0.247, 0.9621, 0.8766], ["O", 0.8808, 0.7706, 0.7933], ["O", 0.5223, 0.0386, 0.4831], ["O", 0.3618, 0.7471, 0.7807], ["Tb", 0.3375, 0.0992, 0.6735], ["Tb", 0.0346, 0.7981, 0.5175], ["O", 0.2542, 0.3143, 0.6523], ["O", 0.0511, 0.4049, 0.883], ["Sc", 0.4082, 0.2552, 0.7974], ["O", 0.5475, 0.237, 0.9585], ["O", 0.6043, 0.6658, 0.7926], ["O", 0.3307, 0.0873, 0.819], ["Tb", 0.6399, 0.1623, 0.6214], ["O", 0.7519, 0.3312, 0.6315], ["Sc", 0.6327, 0.6492, 0.6816], ["O", 0.5333, 0.5172, 0.4818], ["Tb", 0.7536, 0.4953, 0.5009], ["Tb", 0.9282, 0.2794, 0.5901], ["Sc", 0.1826, 0.7361, 0.8077], ["O", 0.788, 0.4745, 0.9591], ["O", 0.9849, 0.5655, 0.6695], ["O", 0.9977, 0.5332, 0.4815], ["O", 0.552, 0.0408, 0.5719], ["O", 0.2503, 0.4872, 0.719], ["O", 0.0516, 0.033, 0.4755], ["Sc", 0.6233, 0.1614, 0.5261], ["Tb", 0.585, 0.8686, 0.8984], ["O", 0.5995, 0.2503, 0.796], ["Tb", 0.3444, 0.6768, 0.7155], ["O", 0.4942, 0.805, 0.9571], ["O", 0.481, 0.2665, 0.6479], ["O", 0.0493, 0.1291, 0.746], ["O", 0.7509, 0.5806, 0.6361], ["Sc", 0.2469, 0.474, 0.7896], ["O", 0.3742, 0.3681, 0.4442], ["O", 0.3296, 0.9667, 0.7286], ["O", 0.9972, 0.6922, 0.9532], ["O", 0.4304, 0.4492, 0.7972], ["O", 0.9753, 0.8458, 0.6103], ["O", 0.0233, 0.0861, 0.582], ["O", 0.0604, 0.4388, 0.604], ["O", 0.223, 0.5474, 0.9556], ["O", 0.7948, 0.2121, 0.881], ["Sc", 0.9047, 0.254, 0.7559], ["O", 0.2935, 0.4808, 0.5425], ["O", 0.0766, 0.5675, 0.7995], ["O", 0.7028, 0.2709, 0.4781], ["O", 0.0759, 0.0821, 0.8652], ["O", 0.9732, 0.4113, 0.7314], ["O", 0.5043, 0.528, 0.7085], ["O", 0.337, 0.9567, 0.6167], ["Sc", 0.4588, 0.6638, 0.8332], ["O", 0.761, 0.5716, 0.7207], ["Tb", 0.9474, 0.8986, 0.8478], ["Sc", 0.0997, 0.4069, 0.673], ["Sc", 0.8297, 0.8532, 0.6544], ["Tb", 0.1275, 0.9294, 0.7317], ["O", 0.6982, 0.815, 0.6955], ["Sc", 0.7533, 0.6687, 0.8298], ["Tb", 0.1197, 0.5964, 0.8992], ["O", 0.1335, 0.0311, 0.6668], ["O", 0.8377, 0.4552, 0.5617], ["O", 0.935, 0.8971, 0.7055], ["O", 0.6955, 0.8455, 0.6043], ["O", 0.594, 0.0672, 0.8794], ["O", 0.7859, 0.8292, 0.8826], ["O", 0.8201, 0.0391, 0.64], ["Sc", 0.6608, 0.4604, 0.5962], ["Sc", 0.5189, 0.889, 0.6323], ["O", 0.4674, 0.7461, 0.6655], ["Sc", 0.1286, 0.1445, 0.805], ["Sc", 0.4519, 0.5912, 0.5453], ["O", 0.838, 0.8649, 0.5316], ["O", 0.1737, 0.9244, 0.5455], ["O", 0.4802, 0.7794, 0.5478]]}, "definitions": "The barrier for holes is the channel's valence edge less the insulator's, and that for electrons is the insulator's conduction edge less the channel's. By our own rule, the glass's valence edge passes over one filled level for every 20 anions, which in oxides usually puts it 0.2 to 0.7 eV under the highest, and with nitrogen can put it further. Its conduction edge passes over up to as many empty levels that are spread over fewer than ten atoms.", "run_times": ["r²SCAN and HSE06 on the channel's crystal in our DFT code (8 atoms): 26 s on 16 vCPUs (Intel Xeon).", "melt, quench and vibrations of the glass with PET-MAD, 6 runs (100 atoms): 1,749 to 2,711 s each on 4 vCPUs (AMD EPYC).", "r²SCAN relaxation of the glass in our DFT code, 6 runs (100 atoms): 180 to 730 s each on 16 vCPUs (AMD EPYC, Intel Xeon).", "levels of the glass in our DFT code, once with HSE06 and twice with dielectric-dependent PBE0, 6 runs (100 atoms): 211 to 545 s each on 16 vCPUs (AMD EPYC, Intel Xeon).", "melt and quench of the insulator on the channel with PET-MAD, 10 runs (219 atoms): 532 to 1,207 s each on 16 vCPUs (AMD EPYC, Intel Xeon).", "r²SCAN relaxation of the stack in our DFT code, 10 runs (219 atoms): 108 to 505 s each on 16 vCPUs (AMD EPYC, Intel Xeon)."]}